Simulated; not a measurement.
{"formula": "KIrBeH6", "space_group": "P312", "property": "refractive index and optical absorption", "method": {"name": "r²SCAN with spin–orbit coupling, by independent particles, with the shift that would give HSE06's gap without the coupling, and without excitons, local fields or phonons", "program": "dft", "known_error": "In our tests it missed 15 measured gaps of compounds of Tl, Pb or Bi by 0.4 eV on average, mostly too low, and eight refractive indices were 4% too high."}, "notes": ["Each transition is smeared by 0.1 eV, which limits how well an onset is placed.", "If this gap lies between the filled and the empty d levels of Ir, excitations within that shell can absorb light far below it.", "The onsets share the error of HSE06's gap. In our tests on nine compounds of Pd, Pt or Ir without moments, none an oxide, fluoride or chloride, HSE06 missed the measured gap by 0.3 eV on average, either way.", "The remaining notes are on the crystal's structure and ground state.", "The gap in r²SCAN is typically 20 to 30% too narrow, by our tests.", "With spin–orbit coupling a gap in r²SCAN is usually too narrow, so it needn't be nearer the real one than the gap without."], "structure": {"cell": {"a": 4.317, "c": 5.855}, "sites": [["K", "1a", 0, 0, 0], ["Ir", "1d", "1/3", "2/3", 0.5], ["Be", "1f", "2/3", "1/3", 0.5], ["H", "6l", 0.0144, 0.3562, 0.3383]], "relaxed_in": "r²SCAN", "starting_structure": "a calculated one from the Alexandria database"}, "values": {"refractive_index_at_long_wavelengths": 1.94, "electronic_permittivity": 3.77, "refractive_index_at_589_nm": 1.99, "refractive_index_at_589_nm_by_polarisation": {"across c": 2.05, "along c": 1.86}, "birefringence_at_long_wavelengths": 0.169, "birefringence_at_589_nm": 0.194, "abbe_number": 27, "onset_of_direct_absorption_at_1_per_μm_eV": 4.13, "onset_above_band_gap_eV": 0.87, "onset_of_direct_absorption_at_10_per_μm_eV": 4.89, "direct_absorption_at_589_nm_per_μm": 0, "efficiency_of_an_ideal_solar_cell_0.5_μm_thick_by_direct_absorption_percent": 0.0}, "ground_state": {"method": "r²SCAN", "program": "dft", "energy_above_hull_meV_per_atom": 40, "magnetic_order": "none"}, "notes_on_the_results": {"notes": ["Every transition is moved up by 0.95 eV, which without the coupling would make the least direct gap 4.17 eV, as in HSE06. The coupling narrows r²SCAN's least direct gap by 0.37 eV, to 2.85 eV, which the shift makes 3.80 eV. It narrows r²SCAN's band gap by 0.19 eV, and the same change turns the 3.44 eV in HSE06 into 3.25 eV.", "Direct absorption that is under 1 per μm, but can still matter in a thick piece, begins at the least direct gap of 3.80 eV.", "Some polarisation reaches 1 per μm at 4.05 eV, and at 4.60 eV all of them do, a spread of 0.55 eV. By axis, it is first reached at 4.05 eV across c and 4.60 eV along c.", "Up to 11 eV, the mean ε₂, smoothed by 0.1 eV, has peaks of 4.1 at 6.9 eV and 6.4 at 8.5 eV.", "Without the coupling, by the same functional and shift, absorption would reach 1 per μm at 4.31 eV, which is 0.87 eV above its band gap of 3.44 eV; the spread between polarisations would be 0.30 eV; the index at 589 nm would be 1.99; the Abbe number would be 27.1; a film's efficiency would be 0.0%."]}, "run_times": {"this_property": ["r²SCAN single point (9 atoms, 108 k-points): 4 s on 4 vCPUs (Intel Xeon).", "HSE06 single point with band energies (9 atoms, 108 k-points, bands at 4 k-points): 10 s on 16 vCPUs (Intel Xeon).", "r²SCAN+SOC single point with band energies (9 atoms, 108 k-points, with a search for the band edges over many further k-points): 3 s on 16 vCPUs (AMD EPYC).", "r²SCAN+SOC single point with independent-particle optics (9 atoms, 180 k-points, 38,880-point k-mesh for the optics, 92 bands): 4.0 min on 16 vCPUs (AMD EPYC).", "r²SCAN single point with independent-particle optics (9 atoms, 180 k-points, 38,880-point k-mesh for the optics, 46 bands): 48 s on 16 vCPUs (AMD EPYC).", "r²SCAN single point with independent-particle optics (9 atoms, 245 k-points, 46 bands, k·p interpolation between the k-points): 14 s on 4 vCPUs (Intel Xeon).", "Together these used 82 vCPU-minutes."]}}